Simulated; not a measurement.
{"formula": "Ba3SrSn2", "space_group": "Ibam", "property": "Seebeck coefficient against doping and temperature", "of": {"carriers": "holes"}, "method": {"name": "Boltzmann equation at a constant relaxation time, on HSE06's bands with spin–orbit coupling, as our own script fitted them to its levels and r²SCAN's", "program": "The DFT code and BoltzTraP2 26.3.1", "known_error": "In our tests on five undoped semimetals at 300 K, it had the wrong sign in two, and missed the measured coefficients by 8 to 79 μV/K, while it gave another, Fe₂VAl, a false gap of about 1 eV. In later tests with the DFT code on ScAs and WSi₂, whose bands overlap by over 1 eV, it had the right signs, and missed their small coefficients by up to 7 μV/K. In our tests on 16 doped crystals with gaps under 1 eV in r²SCAN, it missed 66 measured coefficients by 20 μV/K in the median, and nine in ten by under 70."}, "notes": ["BoltzTraP2 interpolated the bands from 123 k-points that symmetry leaves distinct, and misses further points near the edges by about 4 meV.", "The undoped values hang on the gap, and the coefficient above all on the assumption that electrons and holes have the same relaxation time. At 300 K they hold only for a perfect crystal, since a real one's defects can outnumber so few carriers.", "Each mass is that of one parabolic band with as many holes and the same conductivity or Seebeck coefficient. Those are of the holes alone, and count the undoped crystal's own among them.", "The values without an axis are for grains of all orientations side by side.", "While one sign of carrier conducts, the coefficient depends on how the relaxation time changes with energy, and not on its length. The second set of values has scattering in proportion to the density of states, which in doped crystals missed measurements by more, nearly always falling short, and sometimes had the wrong sign.", "Doping only moves the Fermi level in the static crystal's bands, which is crude at 10²¹ per cm³. Phonon drag and polarons are left out, and whether the crystal can be so doped or so heated isn't calculated.", "The remaining notes are on the crystal's structure and ground state.", "The ground state's two gaps alone don't show whether spin–orbit coupling has inverted the bands."], "caution": "Some of these results are doubtful; see the notes after them.", "values": {"net_doping_per_cm3": [1e+18, 1e+19, 1e+20, 1e+21], "seebeck_coefficient_microvolt_per_K": {"300 K": [337, 164, 73, 26], "600 K": [108, 264, 142, 46], "900 K": [43, 143, 190, 64]}, "seebeck_coefficient_with_scattering_by_density_of_states_microvolt_per_K": {"300 K": [260, 90, 16, 4], "600 K": [43, 161, 48, 5], "900 K": [33, 82, 82, 7]}, "seebeck_coefficient_by_axis_microvolt_per_K": {"a": {"300 K": [333, 158, 70, 29], "600 K": [143, 261, 142, 49], "900 K": [116, 190, 193, 66]}, "b": {"300 K": [366, 190, 76, 2], "600 K": [-134, 255, 132, 9], "900 K": [-241, -110, 153, 30]}, "c": {"300 K": [336, 163, 74, 26], "600 K": [161, 269, 145, 49], "900 K": [127, 200, 196, 67]}}, "conductivity_over_relaxation_time_1e18_per_ohm_m_s": {"300 K": [0.095, 0.83, 5.3, 36], "600 K": [0.2, 0.66, 5.0, 34], "900 K": [0.96, 1.1, 4.6, 30]}, "conductivity_over_relaxation_time_by_axis_1e18_per_ohm_m_s": {"a": {"300 K": [0.14, 1.2, 7.2, 53], "600 K": [0.27, 0.94, 6.9, 49], "900 K": [1.2, 1.5, 6.4, 43]}, "b": {"300 K": [0.025, 0.25, 2.1, 7.5], "600 K": [0.088, 0.23, 1.9, 7.0], "900 K": [0.62, 0.57, 1.6, 6.4]}, "c": {"300 K": [0.12, 1.0, 6.6, 47], "600 K": [0.23, 0.82, 6.3, 44], "900 K": [1.1, 1.3, 5.9, 39]}}, "undoped_seebeck_coefficient_microvolt_per_K": {"300 K": -141, "600 K": -19, "900 K": 30}, "undoped_seebeck_coefficient_with_scattering_by_density_of_states_microvolt_per_K": {"300 K": -238, "600 K": -43, "900 K": 26}, "undoped_seebeck_coefficient_by_axis_microvolt_per_K": {"a": {"300 K": -155, "600 K": 29, "900 K": 105}, "b": {"300 K": -83, "600 K": -290, "900 K": -254}, "c": {"300 K": -134, "600 K": 47, "900 K": 116}}, "undoped_conductivity_over_relaxation_time_1e18_per_ohm_m_s": {"300 K": 0.0042, "600 K": 0.18, "900 K": 0.95}, "undoped_conductivity_over_relaxation_time_by_axis_1e18_per_ohm_m_s": {"a": {"300 K": 0.0065, "600 K": 0.25, "900 K": 1.2}, "b": {"300 K": 0.00095, "600 K": 0.094, "900 K": 0.63}, "c": {"300 K": 0.0052, "600 K": 0.21, "900 K": 1.0}}, "undoped_carriers_of_each_sign_per_cm3": {"300 K": 1.6e+16, "600 K": 1.4e+18, "900 K": 1.1e+19}, "fermi_level_below_the_valence_band_top_eV": {"300 K": [-0.04, 0.04, 0.17, 0.46], "600 K": [-0.11, -0.02, 0.14, 0.45], "900 K": [-0.1, -0.07, 0.1, 0.42]}, "conductivity_mass_in_electron_masses": {"300 K": [0.3, 0.34, 0.53, 0.79], "600 K": [0.42, 0.44, 0.56, 0.84], "900 K": [0.54, 0.55, 0.62, 0.95]}, "seebeck_mass_in_electron_masses": {"300 K": [0.3, 0.32, 0.54, 0.86], "600 K": [0.42, 0.44, 0.61, 0.78], "900 K": [0.56, 0.57, 0.66, 0.73]}, "highest_power_factor_over_relaxation_time_1e10_W_per_m_K2_s": {"300 K": 4.1, "600 K": 13, "900 K": 21}, "doping_at_that_power_factor_per_cm3": {"300 K": 3e+20, "600 K": 3e+20, "900 K": 3e+20}, "seebeck_coefficient_at_that_power_factor_microvolt_per_K": {"300 K": 52, "600 K": 94, "900 K": 129}, "with_a_coefficient_of_at_least_100_microvolt_per_K": {"highest_power_factor_over_relaxation_time_1e10_W_per_m_K2_s": {"300 K": 2.4, "600 K": 13}, "doping_at_that_power_factor_per_cm3": {"300 K": 4e+19, "600 K": 3e+20}, "seebeck_coefficient_at_that_power_factor_microvolt_per_K": {"300 K": 100, "600 K": 101}}, "gap_of_these_bands_eV": 0.28}, "structure": {"cell": {"a": 7.853, "b": 17.577, "c": 7.721}, "sites": [["Ba", "4a", 0, 0, 0.25], ["Ba", "8j", 0.2313, 0.3152, 0], ["Sr", "4b", 0.5, 0, 0.25], ["Sn", "8j", 0.2376, 0.6201, 0]], "relaxed_in": "r²SCAN", "starting_structure": "a calculated one from the Alexandria database"}, "ground_state": {"method": "r²SCAN", "program": "dft", "energy_above_hull_meV_per_atom": 66, "magnetic_order": "none"}, "notes_on_the_results": {"notes": ["The bands are r²SCAN's, corrected by a fit to HSE06's own levels at 46 k-points. Near the edges the fit misses a point that is left out of it by about 17 meV, on average.", "The bands have a gap of 0.28 eV, against a gap of 0.14 eV in r²SCAN with spin–orbit coupling. HSE06 was made self-consistent on a thin k-mesh, which can widen a narrow gap by about 0.05 eV.", "Within 0.3 eV of their top, the valence bands have maxima at Γ (one valley) and at Γ (one valley, 0.24 eV lower). Near the conduction band's bottom the fit misses one of HSE06's own levels by 32 meV.", "The undoped crystal's own electrons and holes change the coefficient by 10 μV/K or more up to 10¹⁹ per cm³ at 600 K and up to 10¹⁹ at 900 K, and the second set's often at heavier doping and lower temperature too. Those values hang on the gap, and on giving electrons and holes the same relaxation time.", "The highest power factor is sought among the dopings of 10¹⁷ to 10²¹ per cm³ that give the coefficient the carriers' own sign, and leave the Fermi level within 0.5 eV of the gap. At 300 and 600 K its coefficient is under 100 μV/K in size, so the carriers' own conduction of heat would leave a poor thermoelectric.", "The remaining notes are on the crystal's structure and ground state.", "In r²SCAN, a gap as narrow as this crystal's is often half the real one, or less."]}, "run_times": {"this_property": ["r²SCAN+SOC single point with band energies, 6 runs (12 atoms, 32 k-points): from 21 s (bands at 18 k-points) to 2.5 min (bands at 81 k-points) on 16 vCPUs, summing to 5.3 min.", "Gaussian-process model of a hybrid's correction to the bands, 4 runs: 1 to 2 s each on 4 vCPUs (Intel Xeon), summing to 5 s.", "HSE06+SOC single point with band energies, 3 runs (12 atoms, 9 k-points, light settings): from 2.5 min to 6.0 min (both of those: bands at 12 k-points) on 32 vCPUs (Intel Xeon), summing to 13 min.", "BoltzTraP2, band interpolation and Boltzmann transport (12 atoms, 16 bands, 123 irreducible k-points): 5 s on 4 vCPUs (Intel Xeon).", "BoltzTraP2, band interpolation and search for valleys (12 atoms, 16 bands, 123 irreducible k-points): 3 s on 4 vCPUs (Intel Xeon).", "Together these used 8.3 vCPU-hours."]}}